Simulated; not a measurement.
{"formula": "Cs2CoCl4", "space_group": "Pnma", "property": "band gap and magnetic moments under pressure", "method": {"name": "r²SCAN+U+rVV10 (U = 2.3 eV on Co), from cells of slightly less and more volume with the shape and atoms relaxed, at 0 K", "program": "dft", "known_error": "In our tests of r²SCAN on nine mostly stiff crystals without moments, the gap's dE/d ln V was on average 1.0 eV from the measured one and its dE/dP 7 meV per GPa, though a soft crystal's error per GPa can be many times that, and those tests say nothing of a magnet's slopes."}, "notes": ["The remaining notes are on the crystal's structure and ground state.", "In our tests on five chlorides and bromides, the gap in r²SCAN with a U was up to 1.5 eV too narrow.", "r²SCAN+U+rVV10 can choose the wrong magnetic order, or give one to a crystal that really has none."], "caution": "Some of these results are doubtful; see the notes after them.", "structure": {"cell": {"a": 9.742, "b": 7.272, "c": 12.7}, "sites": [["Cs", "4c", 0.0237, 0.25, 0.17], ["Cs", "4c", 0.3599, 0.25, 0.8982], ["Co", "4c", 0.2631, 0.25, 0.5784], ["Cl", "4c", 0.1873, 0.25, 0.4096], ["Cl", "4c", 0.4945, 0.25, 0.6044], ["Cl", "8d", 0.1717, -0.0035, 0.6535]], "relaxed_in": "r²SCAN+U+rVV10 (U = 2.3 eV on Co)", "starting_structure": "a calculated one from the Materials Project"}, "values": {"gap_slope_with_pressure_meV_per_GPa": -50.8, "gap_slope_with_log_volume_eV": 0.82, "least_direct_gap_slope_with_log_volume_eV": 1.01, "log_moment_slope_with_log_volume": 0.01, "hydrostatic_bulk_modulus_GPa": 16.2}, "measured": ["Measured: bulk modulus 17 GPa."], "ground_state": {"method": "r²SCAN+U+rVV10", "program": "dft", "energy_above_hull_meV_per_atom": 0, "band_gap_eV": 3.68, "magnetic_order": "antiferromagnetic", "kind_of_order_is_decided_in_this_method": false}, "notes_on_the_results": {"notes": ["With 2% less and more volume (steps of 0.02 in ln V), and the shape and atoms relaxed, in the same magnetic order, the pressure changes by +0.34 and −0.30 GPa, which is a bulk modulus of 16.2 GPa. Each 1% of volume changes a by 0.27%, b by 0.32% and c by 0.41%.", "The r²SCAN+U+rVV10 gap changes by −17 meV when squeezed and by +16 meV when stretched, so dE/d ln V is 0.82 eV and dE/dP is −50.8 meV per GPa.", "The least direct gap changes by −21 meV when squeezed and by +20 meV when stretched, so its dE/d ln V is 1.01 eV and its dE/dP is −62.4 meV per GPa.", "The integral of the spin density's size, which is 0.43 μB per atom, changes by −0.01% when squeezed and by +0.01% when stretched, so d ln m/d ln V is 0.01.", "A slope of under 1 eV in the volume is within the method's error, so even its sign is unsure.", "The remaining notes are on the crystal's structure and ground state.", "The magnetic order is undecided, since the lowest states are too close to rank with confidence.", "The gap depends on the order: in r²SCAN+U+rVV10 and on the same k-points, another state, with a net moment of 1.5 μB per formula unit, has a gap that is 0.06 eV narrower."]}, "run_times": {"this_property": ["r²SCAN+U+rVV10 relaxation in a fixed cell, 6 runs (28 atoms, 54 k-points, spin-polarised): from 4.8 min (1 step) to 15 min (5 steps) on 16 vCPUs, summing to 44 min.", "r²SCAN+U+rVV10 single point with band energies, 3 runs (28 atoms, 54 k-points, bands at 21 k-points, spin-polarised): 3.3 to 4.0 min each on 16 vCPUs (Intel Xeon), summing to 11 min.", "Together these used 15 vCPU-hours."]}}